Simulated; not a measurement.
{"material": "AgMo6Te6", "space_group": "C2/m (12)", "method": "Plane-wave PAW DFT in our DFT code, on a perfect, fully ordered crystal, which may really be disordered, or stable only at another pressure or temperature. The main method, r²SCAN, relaxed it at 0 K within its space group, and searched its primitive cell for a lower electronic or magnetic state. Its Fermi surface is in r²SCAN, PBEsol, LAK (the meta-GGA of Lebeda, Aschebrock and Kümmel), HSE06 and r²SCAN with spin–orbit coupling, all from that structure and any moments, with no further search. Spin–orbit coupling is left out unless it's named. The interpolated bands were cut into sheets at a row of energies, for a thermal mean at 295 K, and Chambers's formula was summed over the electrons' semiclassical orbits on them, without magnetic breakdown. Except in any section on phonons, the scattering isn't calculated. Every state is assumed to have either the same mean free path λ or the same relaxation time, whose size then cancels from the weak-field Hall coefficient. In r²SCAN with spin–orbit coupling the sheets are the program's coarser ones, since the run with the usual ones failed. The Hall tensors for assumed scattering in r²SCAN with spin–orbit coupling, at 295 K, and any bands' parts of them, come instead from further runs, in which our own code summed the weak-field limit of Chambers's formula over the sheets' triangles, with no orbits. Those sheets were cut at the usual accuracy.", "definitions": "The Hall tensor R is that of E = (R B) × J, and is negative for electrons. Its mean is a third of its trace. The Hall density is 1/|eR|, from that mean, and counts the carriers only for a single round pocket. ρλ is the resistivity times an equal path, and its mean is that of the mean conductivity. The Hall mobility is the size of the mean R over the mean resistivity, so in an anisotropic metal it mixes directions. It's left out where the anisotropy is extreme, or puts it above the mobility for every choice of axes. The ballistic conductance is per area of the named plane. x lies along a, y in the plane of a and b, and z at right angles to both.", "tests": "Our tests, as shares of a Hall tensor's largest component (or of 0.5e-10 m³/C, if that is more), for assumed scattering: in the main method, finer meshes and sheets moved about 4,000 metals' tensors at 0 K by a median 0.3%, about one in 100 by over 10%, and the worst by 56%. Our own sum over the triangles stands in for the orbits where the usual sheets failed, where ρλ differs over tenfold between directions, or where the tensors at 0 and 295 K lie very far apart. In PBEsol, VASP with BoltzTraP2 repeated 131 cells of up to 8 atoms within a median 2.5% for equal paths and 5% for equal times, though a tenth were over about 20% off, and the worst 73%. The finer settings moved the mean transverse magnetoresistance at 100 T nm by a median 0.3% of itself and up to 20%, where it's over 0.001%. HSE06's k-mesh is twice as coarse as the others', and neither it nor the phonons' meshes were tested.", "lab_check": "Our Hall coefficients missed their lab check, which was fixed beforehand for equal paths. In 15 nonmagnetic compounds at room temperature, two of them silicides and none an aluminide, the main method's differed from the measured ones by a median 59%, with one sign wrong, and 5 of 14 elements' signs were wrong too. For equal times the compounds' differed by 57%, with no sign wrong. With the phonons' own scattering they differed by 39%, with no sign wrong, in the 14 that gave a value. Most of the measurements are of films or were read off figures, and three doubtful ones were left out. Other studies of three of our worst misses, which we looked for only afterwards, differ from those used by up to tenfold and lie nearer to ours, so these figures may overstate our errors up to twofold.", "doubts": ["Dispersion may matter to its structure, and was left out, so any weakly bound layers or chains may lie too far apart.", "Some of these results are doubtful; see the notes after them."], "with_the_phonons'_scattering": "Its phonons weren't calculated, so its stability is unchecked too.", "Hall_coefficient_at_295_K_for_assumed_scattering_1e-10_m3_C": {"r²SCAN": {"equal_mean_free_paths": {"xx": 15.7, "xz": -7.73, "yy": 15.6, "zx": -0.325, "zz": -7.62, "mean": 7.89}, "equal_relaxation_times": {"xx": 6.76, "xz": -19.3, "yy": 5.93, "zx": -3.76, "zz": -19.1, "mean": -2.12}}, "PBEsol": {"equal_mean_free_paths": {"xx": 13.9, "xz": -7.06, "yy": 12.3, "zx": -0.657, "zz": -7.08, "mean": 6.36}, "equal_relaxation_times": {"xx": 7.06, "xz": -18.0, "yy": 0.018, "zx": -3.91, "zz": -17.8, "mean": -3.59}}, "LAK": {"equal_mean_free_paths": {"xx": 13.3, "xz": -7.09, "yy": 12.1, "zx": -0.779, "zz": -7.36, "mean": 6.02}, "equal_relaxation_times": {"xx": 6.76, "xz": -17.9, "yy": 2.42, "zx": -3.77, "zz": -17.0, "mean": -2.6}}, "HSE06": {"equal_mean_free_paths": {"xx": 14.9, "xz": -6.39, "yy": 29.5, "zx": 0.381, "zz": -7.77, "mean": 12.2}, "equal_relaxation_times": {"xx": 4.88, "xz": -21.4, "yy": 20.1, "zx": -3.61, "zz": -20.6, "mean": 1.46}}, "r²SCAN with spin–orbit coupling": {"equal_mean_free_paths": {"xx": 14.1, "xz": -7.88, "yy": 9.53, "zx": -1.35, "zz": -6.54, "mean": 5.71}, "equal_relaxation_times": {"xx": 6.49, "xz": -18.3, "yy": -0.59, "zx": -3.98, "zz": -17.0, "mean": -3.71}}}, "its_mean_for_equal_paths": {"sign": "All 5 methods with a value have it positive, though they share that assumption.", "range_across_methods_1e-10_m3_C": 6.49, "as_percent_of_their_mean_size": 85.0, "equal_times_give_the_opposite_sign_in": ["r²SCAN", "PBEsol", "LAK", "r²SCAN with spin–orbit coupling"]}, "from_that_mean": {"HSE06": {"sign": "as of holes", "Hall_density_1e22_per_cm3": 0.511, "Hall_density_per_atom": 0.136, "Hall_mobility_for_each_nm_of_path_cm2_V_s": 1.63}}, "by_band_in_r²SCAN_for_equal_paths": {"about": "The bands near the Fermi level, upwards in energy, but for those with next to no part. Two that a screw axis sticks together on a face of the zone count as one.", "bands": [{"percent_of_the_conductivity": 100.0, "part_of_the_mean_Hall_coefficient_1e-10_m3_C": 7.89}]}, "magnetoresistance": {"about": "The rise of the resistivity in a field, in % and to no finer than 0.001, for equal paths. It depends only on the field times the path. A mean is over fields and currents along x, y and z. These values have no lab check.", "transverse_mean": {"r²SCAN": {"100 T nm": 0.55, "1000 T nm": 26.0}, "PBEsol": {"100 T nm": 0.57, "1000 T nm": 27.0}, "LAK": {"100 T nm": 0.53, "1000 T nm": 25.0}, "HSE06": {"100 T nm": 0.54, "1000 T nm": 25.0}, "r²SCAN with spin–orbit coupling": {"100 T nm": 0.52, "1000 T nm": 25.0}}, "longitudinal_mean": {"r²SCAN": {"100 T nm": 0.3, "1000 T nm": 12.0}, "PBEsol": {"100 T nm": 0.34, "1000 T nm": 13.0}, "LAK": {"100 T nm": 0.3, "1000 T nm": 12.0}, "HSE06": {"100 T nm": 0.3, "1000 T nm": 12.0}, "r²SCAN with spin–orbit coupling": {"100 T nm": 0.28, "1000 T nm": 11.0}}, "in_r²SCAN_at_100_T_nm": {"field along x": {"current along x": 0.13, "current along y": 0.2, "current along z": 0.75}, "field along y": {"current along x": 0.49, "current along y": 0.15, "current along z": 0.57}, "field along z": {"current along x": 0.92, "current along y": 0.35, "current along z": 0.62}}}, "Fermi_surface": {"r²SCAN": {"rho_lambda_1e-16_ohm_m2": {"xx": 76.6, "xz": -23.2, "yy": 47.8, "zx": -23.2, "zz": 151.0, "mean": 72.2}, "mean_speed_1e5_m_s": 2.4, "ballistic_conductance_1e15_S_m2": {"(001)": 0.0638, "(100)": 0.1, "(010)": 0.13, "(110)": 0.13, "(101)": 0.0742, "(011)": 0.124, "(111)": 0.122}}, "PBEsol": {"rho_lambda_1e-16_ohm_m2": {"xx": 77.3, "xz": -21.4, "yy": 46.8, "zx": -21.4, "zz": 147.0, "mean": 71.5}, "mean_speed_1e5_m_s": 2.32, "ballistic_conductance_1e15_S_m2": {"(001)": 0.0649, "(100)": 0.0999, "(010)": 0.132, "(110)": 0.132, "(101)": 0.0753, "(011)": 0.125, "(111)": 0.123}}, "LAK": {"rho_lambda_1e-16_ohm_m2": {"xx": 71.2, "xz": -19.0, "yy": 47.0, "zx": -19.0, "zz": 146.0, "mean": 69.9}, "mean_speed_1e5_m_s": 2.43, "ballistic_conductance_1e15_S_m2": {"(001)": 0.0659, "(100)": 0.104, "(010)": 0.132, "(110)": 0.133, "(101)": 0.0763, "(011)": 0.126, "(111)": 0.124}}, "HSE06": {"rho_lambda_1e-16_ohm_m2": {"xx": 73.8, "xz": -23.8, "yy": 50.2, "zx": -23.8, "zz": 177.0, "mean": 75.1}, "mean_speed_1e5_m_s": 2.65, "ballistic_conductance_1e15_S_m2": {"(001)": 0.0574, "(100)": 0.0988, "(010)": 0.125, "(110)": 0.125, "(101)": 0.0683, "(011)": 0.118, "(111)": 0.116}}, "r²SCAN with spin–orbit coupling": {"rho_lambda_1e-16_ohm_m2": {"xx": 72.0, "xz": -17.9, "yy": 46.7, "zx": -17.9, "zz": 154.0, "mean": 70.7}, "mean_speed_1e5_m_s": 2.35, "ballistic_conductance_1e15_S_m2": {"(001)": 0.0634, "(100)": 0.101, "(010)": 0.132, "(110)": 0.132, "(101)": 0.0734, "(011)": 0.125, "(111)": 0.123}}}, "at_0_K": {"Hall_coefficient_1e-10_m3_C": {"r²SCAN": {"equal_mean_free_paths": {"xx": 8.28, "xz": -5.21, "yy": 20.5, "zx": -1.27, "zz": -1.53, "mean": 9.07}, "equal_relaxation_times": {"xx": 6.93, "xz": -19.8, "yy": 11.3, "zx": -3.73, "zz": -19.5, "mean": -0.41}}, "PBEsol": {"equal_mean_free_paths": {"xx": 6.12, "xz": -3.54, "yy": 18.3, "zx": -0.964, "zz": -1.02, "mean": 7.81}, "equal_relaxation_times": {"xx": 6.93, "xz": -17.7, "yy": 5.74, "zx": -3.77, "zz": -17.5, "mean": -1.62}}, "LAK": {"equal_mean_free_paths": {"xx": 5.86, "xz": -5.11, "yy": 16.9, "zx": -1.59, "zz": -2.26, "mean": 6.83}, "equal_relaxation_times": {"xx": 6.57, "xz": -17.7, "yy": 7.48, "zx": -3.73, "zz": -16.7, "mean": -0.89}}, "HSE06": {"equal_mean_free_paths": {"xx": 4.88, "xz": -4.79, "yy": 39.9, "zx": -1.25, "zz": -0.627, "mean": 14.7}, "equal_relaxation_times": {"xx": 4.29, "xz": -22.7, "yy": 27.3, "zx": -3.77, "zz": -20.9, "mean": 3.56}}, "r²SCAN with spin–orbit coupling": {"equal_mean_free_paths": {"xx": 6.22, "xz": -5.03, "yy": 15.7, "zx": -1.64, "zz": -1.57, "mean": 6.79}, "equal_relaxation_times": {"xx": 6.22, "xz": -18.0, "yy": 4.61, "zx": -3.92, "zz": -16.7, "mean": -1.97}}}, "largest_change_of_a_component_with_finer_meshes_and_sheets_in_r²SCAN": {"equal_mean_free_paths": {"1e-10_m3_C": 0.065, "percent_of_the_largest_component": 0.3}, "equal_relaxation_times": {"1e-10_m3_C": 0.049, "percent_of_the_largest_component": 0.2}}}, "copper_calculated_likewise": {"Hall_coefficient_at_295_K_1e-10_m3_C": {"with_the_phonons'_scattering": {"r²SCAN": -0.399, "PBEsol": -0.389, "RPBE": -0.477}, "equal_mean_free_paths": {"r²SCAN": -0.357, "PBEsol": -0.358, "LAK": -0.35, "HSE06": -0.375}, "equal_relaxation_times": {"r²SCAN": -0.452, "PBEsol": -0.453, "LAK": -0.444, "HSE06": -0.472}}, "transverse_magnetoresistance_at_100_T_nm_percent": {"r²SCAN": 0.027, "PBEsol": 0.027, "LAK": 0.027, "HSE06": 0.028}}, "structure_in_r²SCAN": {"conventional_cell": {"lengths_A": [18.3059, 4.5853, 9.5798], "angles_deg": [90.0, 120.94, 90.0]}, "primitive_vectors_A": [[9.153, -2.2927, 0.0], [9.153, 2.2927, 0.0], [-4.9254, 0.0, 8.2167]], "fractional_sites": [["Ag", 0.0, 0.0, 0.0], ["Mo", 0.1545, 0.1545, 0.3803], ["Mo", 0.8455, 0.8455, 0.6197], ["Mo", 0.2855, 0.2855, 0.6828], ["Mo", 0.7145, 0.7145, 0.3172], ["Mo", 0.3109, 0.3109, 0.4355], ["Mo", 0.6891, 0.6891, 0.5645], ["Te", 0.1213, 0.1213, 0.6365], ["Te", 0.8787, 0.8787, 0.3635], ["Te", 0.1778, 0.1778, 0.1066], ["Te", 0.8222, 0.8222, 0.8934], ["Te", 0.4567, 0.4567, 0.7471], ["Te", 0.5433, 0.5433, 0.2529]]}, "notes_on_the_results": {"doubts": ["The mean Hall coefficient's sign depends on the scattering: r²SCAN's for equal paths is the opposite of that for equal times, and so may be wrong.", "In r²SCAN its ρλ differs 3.3-fold between directions, so a polycrystal's Hall coefficient can lie far from this mean."]}, "run_times": ["r²SCAN relaxation of the crystal, with a search for lower electronic states, in our DFT code (13 atoms): 761 s on 32 vCPUs (Intel Xeon).", "r²SCAN Fermi sheets at 295 K, with their orbits in a magnetic field, in our DFT code (13 atoms): 72 s on 16 vCPUs (AMD EPYC).", "r²SCAN Fermi sheets at 0 K, with their orbits in a magnetic field, in our DFT code, 2 runs (13 atoms): 219 to 665 s each on 16 vCPUs (Intel Xeon).", "PBEsol Fermi sheets at 295 K, with their orbits in a magnetic field, in our DFT code (13 atoms): 67 s on 16 vCPUs (AMD EPYC).", "PBEsol Fermi sheets at 0 K, with their orbits in a magnetic field, in our DFT code (13 atoms): 156 s on 16 vCPUs (Intel Xeon).", "LAK Fermi sheets at 295 K, with their orbits in a magnetic field, in our DFT code (13 atoms): 188 s on 16 vCPUs (AMD EPYC 9755).", "LAK Fermi sheets at 0 K, with their orbits in a magnetic field, in our DFT code (13 atoms): 278 s on 16 vCPUs (Intel Xeon).", "HSE06 Fermi sheets at 295 K, with their orbits in a magnetic field, in our DFT code (13 atoms): 447 s on 16 vCPUs (Intel Xeon).", "HSE06 Fermi sheets at 0 K, with their orbits in a magnetic field, in our DFT code (13 atoms): 822 s on 16 vCPUs (Intel Xeon).", "r²SCAN with spin–orbit coupling Fermi sheets at 295 K, with their orbits in a magnetic field, in our DFT code, in which at least one calculation stopped for want of memory, 2 runs: 338 to 398 s each on 16 vCPUs (AMD EPYC, Intel Xeon).", "r²SCAN with spin–orbit coupling Fermi sheets at 295 K, with their orbits in a magnetic field, in our DFT code (13 atoms): 220 s on 32 vCPUs (Intel Xeon).", "r²SCAN with spin–orbit coupling Fermi sheets at 0 K, with their orbits in a magnetic field, in our DFT code, in which at least one calculation stopped for want of memory: 539 s on 16 vCPUs (AMD EPYC).", "r²SCAN with spin–orbit coupling Fermi sheets at 0 K, with their orbits in a magnetic field, in our DFT code (13 atoms): 505 s on 32 vCPUs (Intel Xeon).", "r²SCAN with spin–orbit coupling Fermi sheets at 295 K, for the sum over their triangles, in our DFT code, in which at least one calculation stopped for want of memory: 204 s on 16 vCPUs (AMD EPYC).", "r²SCAN with spin–orbit coupling Fermi sheets at 295 K, for the sum over their triangles, in our DFT code (13 atoms): 915 s on 32 vCPUs (Intel Xeon)."]}